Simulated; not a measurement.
{"formula": "GaRuSbO6", "space_group": "P4_2nm", "property": "Mössbauer parameters", "of": {"nucleus": "99Ru"}, "method": {"name": "r²SCAN", "program": "dft", "known_error": "In our tests its isomer shifts missed 11 measured ones by 0.06 mm/s on average, of a range of 1.9."}, "notes": ["The parameters are for atoms at rest. Velocities are for the γ ray of 89.4 keV. The coupling is eQVzz, for the excited level's tabulated quadrupole moment Q of +231 mb (Stone, IAEA, INDC(NDS)-0833, 2021).", "The hyperfine field rests on the calculated magnetic order, leaves out its orbital and dipolar parts, which can be as large, and isn't given as a value. In our tests on two oxides, with parallel spins, it was 0.9 and 2.9 times the measured one.", "The isomer shift is against Ru metal, from the density at the nucleus by a straight line that is fitted to the measured shifts of 11 sites. Four of those are complex ions, which we calculated in salts of our own choice. We haven't compared this nucleus's calculated couplings with measured ones.", "Spin–orbit coupling is left out, which can move the gradients at and beside Sb. In our tests it moved some heavy elements' by next to nothing, and Bi's in Bi₂Se₃ by over half.", "The gradients are those of the magnetic state, whose order, uneven filling of the orbitals or slight distortion can give a site a gradient or an asymmetry that the structure's symmetry forbids.", "The gradient at Ru depends on how its open d shell is filled, which spin–orbit coupling, left out here, can change. In our tests on four salts of Fe with nearly degenerate d orbitals, the splittings were mostly 1.6 to 3 times too large.", "The remaining notes are on the crystal's structure and ground state.", "The magnetic orders were compared without spin–orbit coupling, which is strong on Ru, and can change which is lowest.", "r²SCAN can choose the wrong magnetic order, or give one to a crystal that really has none."], "caution": "The crystal's structure or ground state is in some doubt; see the notes after the results.", "values": {"sites": {"Ru": {"isomer_shift_mm_per_s": -0.24, "quadrupole_coupling_mm_per_s": 1.42, "Vzz_1e21_V_per_m2": 18.3, "asymmetry": 0.14, "Vzz_axis": "at right angles to c (towards a neighbouring O)", "contact_hyperfine_field_T": null}}}, "structure": {"cell": {"a": 4.57, "c": 9.261}, "sites": [["Ga", "2a", 0, 0, 0], ["Ru", "2a", 0, 0, 0.3334], ["Sb", "2a", 0, 0, 0.6668], ["O", "4c", 0.1922, 0.1922, 0.1643], ["O", "4c", 0.1949, 0.1949, 0.4994], ["O", "4c", 0.1956, 0.1956, 0.8336]], "relaxed_in": "r²SCAN", "starting_structure": "a calculated one from the Alexandria database"}, "ground_state": {"method": "r²SCAN", "program": "dft", "energy_above_hull_meV_per_atom": 9, "magnetic_order": "antiferromagnetic"}, "notes_on_the_results": {"notes": ["At Ru the calculation gives a contact hyperfine field of size 37.9 T.", "By Löwdin's projections, Ru's d orbitals hold 6.14 electrons, and dxy + dx²−y² − (dxz + dyz)/2 − dz² is +0.61, with z along the axis of Vzz. These counts move charge from anions to cations, so they compare only between sites with like neighbours, and to about 0.03 electron. A positive imbalance makes Vzz more positive, but uneven p orbitals, which aren't counted, often outweigh it.", "The remaining notes are on the crystal's structure and ground state.", "Without a U, the gap in r²SCAN of a compound with moments on an open d shell can be several times too narrow."]}, "run_times": {"this_property": ["r²SCAN single point with electric field gradients (36 atoms, 100 k-points, spin-polarised): 25 s on 16 vCPUs (AMD EPYC).", "r²SCAN single point (36 atoms, 100 k-points, spin-polarised): 34 s on 16 vCPUs (AMD EPYC).", "Together these used 16 vCPU-minutes."]}}